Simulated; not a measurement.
{"material": "monolayer ZrSe₃ on Os(0001)", "family": "contacts to monolayer semiconductors", "design": {"channel": "ZrSe3", "contact": "Os", "face": null}, "system": "monolayer ZrSe₃ on Os(0001)", "channel": "ZrSe₃", "contact": "Os", "contact_structure": "hcp", "contact_face": "(0001)", "method": "One unstrained sheet on a slab of the contact, relaxed in r²SCAN+rVV10 by our DFT code, with 0.1 eV of Gaussian smearing, from a structure that the learned potential PET-MAD had chosen and relaxed. The free sheet's HSE06 band edges, with spin–orbit shifts from r²SCAN in VASP, are placed by the electrostatic potential at the sheet's innermost atoms. The values are the cells' weighted mean.", "check_against_measurements": {"summary": "Against published spectra of 18 monolayers on clean conductors (such as those of Bruix et al.), hole barriers were 0.20 eV off (root mean square, and 0.64 at worst), and the change from one channel to another 0.13 eV off, while three monolayer transistors' electron barriers (Xing et al. and Liu et al.) were 0.16 to 0.63 eV under the calculated ones. The change from one contact to another is much less sure: in those spectra it was 0.23 eV off, no better than predicting no change (0.20), and in devices, mostly of thicker flakes that were calculated as one sheet, it was 0.34 eV off against 0.42, a gain that rests on one laboratory's series, with only 5 of 14 large calculated changes measured at half their size or more. One more measured contact gave no result, as its relaxation didn't settle. A later comparison, with one spectrum each of MoSSe, WSSe, PtTe₂, phosphorene, arsenene and PbI₂ (such as that of Sakano et al.), was worse: their hole barriers were 0.38 eV off (0.73 for phosphorene), and a change of channel 0.41 eV, against 0.73 for predicting none. Beyond those, only the dichalcogenides of Mo and W, PtSe₂, InSe and GaSe were compared. The other properties, the metallic compounds and most of the other contacts weren't.", "properties": {"electron barrier": {"bar": "missed, with an error of 0.23 eV in a change of contact in spectra, against 0.20 for predicting no change, though it met the bar in devices and, over all the spectra, for a change of channel", "least_change_taken_as_resolved": "0.45 eV"}, "hole barrier": {"bar": "missed, with an error of 0.23 eV in a change of contact in spectra, against 0.20 for predicting no change, though it met the bar in devices and, over all the spectra, for a change of channel", "least_change_taken_as_resolved": "0.45 eV"}}, "failed": {"a barrier's change between two contacts, against spectra": "an error in a change of 0.23 eV, against a bar of 0.40 and 0.20 for predicting no change, though it beat that against devices"}}, "limits": "This is an ideal, clean and static contact to an undoped sheet, unlike a metal that is evaporated straight onto one. The free sheet's edges are moved rigidly, which leaves out the contact's screening of the gap and the mixing of their states. Barriers read from transistors can be far lower. Only pure Fe, Co and Ni have spin, and no charge density wave is looked for, though a contact's free top layer can relax into one. The sheet can shift one thin slab's work function by up to about 0.3 eV.", "caution": "Some of these results are doubtful; see the notes after them.", "definitions": "The electron barrier is the sheet's conduction edge less the Fermi level, and the hole barrier the Fermi level less its valence edge. The spacing is between the two facing planes of atoms. The work of separation parts the two without letting either relax.", "free_sheet": {"structure": "ZrSe₃ type", "lattice_A": [3.761, 5.448], "ionisation_energy_eV": 5.752, "electron_affinity_eV": 4.528}, "values": {"electron_barrier_eV": 0.121, "hole_barrier_eV": 1.103, "work_function_of_slab_underside_eV": 5.497, "vacuum_level_change_on_adding_sheet_eV": -0.592, "rigid_work_of_separation_J_per_m2": 2.046, "spacing_between_outer_planes_A": 2.444}, "cells": [{"contact_thickness": "5 planes", "contact_strains": [-0.0026, -0.0061], "area_A2": 102.46, "weight": 0.5, "values": {"electron_barrier_eV": 0.122, "hole_barrier_eV": 1.102, "work_function_of_slab_underside_eV": 5.474, "vacuum_level_change_on_adding_sheet_eV": -0.573, "rigid_work_of_separation_J_per_m2": 2.032, "spacing_between_outer_planes_A": 2.44}, "largest_force_eV_per_A": 0.031, "structure_from_learned_potential": {"cell_A": [[0.0, 5.448, 0.0], [-18.805, 0.0, 0.0], [0.0, 0.0, 31.283]], "symbols": ["Zr", "Zr", "Se", "Se", "Se", "Se", "Se", "Se", "Zr", "Zr", "Se", "Se", "Se", "Se", "Se", "Se", "Zr", "Zr", "Se", "Se", "Se", "Se", "Se", "Se", "Zr", "Zr", "Se", "Se", "Se", "Se", "Se", "Se", "Zr", "Zr", "Se", "Se", "Se", "Se", "Se", "Se", "Os", "Os", "Os", "Os", "Os", "Os", "Os", "Os", "Os", "Os", "Os", "Os", "Os", "Os", "Os", "Os", "Os", "Os", "Os", "Os", "Os", "Os", "Os", "Os", "Os", "Os", "Os", "Os", "Os", "Os", "Os", "Os", "Os", "Os", "Os", "Os", "Os", "Os", "Os", "Os", "Os", "Os", "Os", "Os", "Os", "Os", "Os", "Os", "Os", "Os", "Os", "Os", "Os", "Os", "Os", "Os", "Os", "Os", "Os", "Os", "Os", "Os", "Os", "Os", "Os", "Os", "Os", "Os", "Os", "Os", "Os", "Os", "Os", "Os", "Os", "Os", "Os", "Os", "Os", "Os"], "positions_A": [[-28.943, 3.46, 22.665], [-27.06, 6.13, 19.722], [-28.89, 5.042, 18.033], [-27.032, 4.579, 24.283], [-28.803, 7.803, 18.054], [-27.076, 7.663, 24.277], [-28.979, 6.222, 21.614], [-27.059, 8.85, 20.705], [-25.168, 3.334, 22.659], [-23.336, 5.814, 19.556], [-25.323, 4.472, 18.063], [-23.247, 4.477, 24.234], [-25.232, 7.231, 18.048], [-23.261, 7.563, 24.224], [-25.136, 6.026, 21.611], [-23.33, 8.657, 20.616], [-21.407, 3.292, 22.565], [-19.509, 5.874, 19.562], [-21.392, 4.343, 18.072], [-19.548, 4.503, 24.199], [-21.414, 7.103, 18.065], [-19.524, 7.585, 24.186], [-21.408, 5.97, 21.507], [-19.499, 8.7, 20.581], [-17.655, 3.38, 22.587], [-15.79, 6.332, 19.576], [-17.542, 4.69, 17.879], [-15.791, 4.61, 24.212], [-17.739, 7.462, 17.859], [-15.761, 7.692, 24.185], [-17.655, 6.104, 21.531], [-15.803, 8.962, 20.591], [-13.899, 3.482, 22.578], [-11.976, 6.439, 19.561], [-13.885, 5.13, 18.071], [-12.048, 4.662, 24.247], [-13.923, 7.887, 18.084], [-12.053, 7.747, 24.23], [-13.893, 6.258, 21.521], [-11.978, 9.038, 20.624], [-16.467, 4.119, 15.565], [-16.48, 1.398, 15.575], [-14.094, 2.676, 15.602], [-11.755, 4.075, 15.524], [-14.091, -0.037, 15.592], [-11.748, 1.359, 15.533], [-9.426, 2.674, 15.595], [-7.031, 4.135, 15.598], [-9.433, -0.044, 15.588], [-7.026, 1.404, 15.591], [-4.697, 2.731, 15.523], [-2.369, 4.132, 15.598], [-4.7, -0.0, 15.531], [-2.37, 1.398, 15.588], [0.007, 2.698, 15.563], [0.019, -0.033, 15.582], [-14.888, 4.086, 13.474], [-14.888, 1.362, 13.474], [-12.537, 2.724, 13.474], [-10.186, 4.086, 13.474], [-12.537, 5.448, 13.474], [-10.186, 1.362, 13.474], [-7.836, 2.724, 13.474], [-5.485, 4.086, 13.474], [-7.836, 5.448, 13.474], [-5.485, 1.362, 13.474], [-3.134, 2.724, 13.474], [-0.784, 4.086, 13.474], [-3.134, 5.448, 13.474], [-0.784, 1.362, 13.474], [-17.238, 2.724, 13.474], [-17.238, 5.448, 13.474], [-16.455, 4.086, 11.283], [-16.455, 1.362, 11.283], [-14.104, 2.724, 11.283], [-11.753, 4.086, 11.283], [-14.104, 0.0, 11.283], [-11.753, 1.362, 11.283], [-9.403, 2.724, 11.283], [-7.052, 4.086, 11.283], [-9.403, 0.0, 11.283], [-7.052, 1.362, 11.283], [-4.701, 2.724, 11.283], [-2.351, 4.086, 11.283], [-4.701, 0.0, 11.283], [-2.351, 1.362, 11.283], [0.0, 2.724, 11.283], [0.0, 0.0, 11.283], [-14.888, 4.086, 9.094], [-14.888, 1.362, 9.094], [-12.537, 2.724, 9.094], [-10.186, 4.086, 9.094], [-12.537, 5.448, 9.094], [-10.186, 1.362, 9.094], [-7.836, 2.724, 9.094], [-5.485, 4.086, 9.094], [-7.836, 5.448, 9.094], [-5.485, 1.362, 9.094], [-3.134, 2.724, 9.094], [-0.784, 4.086, 9.094], [-3.134, 5.448, 9.094], [-0.784, 1.362, 9.094], [-17.238, 2.724, 9.094], [-17.238, 5.448, 9.094], [-16.455, 4.086, 7.0], [-16.455, 1.362, 7.0], [-14.104, 2.724, 7.0], [-11.753, 4.086, 7.0], [-14.104, 0.0, 7.0], [-11.753, 1.362, 7.0], [-9.403, 2.724, 7.0], [-7.052, 4.086, 7.0], [-9.403, 0.0, 7.0], [-7.052, 1.362, 7.0], [-4.701, 2.724, 7.0], [-2.351, 4.086, 7.0], [-4.701, 0.0, 7.0], [-2.351, 1.362, 7.0], [0.0, 2.724, 7.0], [0.0, 0.0, 7.0]]}, "structure_after_dft": {"cell_A": [[0.0, 5.448, 0.0], [-18.805, 0.0, 0.0], [0.0, 0.0, 31.283]], "symbols": ["Zr", "Zr", "Se", "Se", "Se", "Se", "Se", "Se", "Zr", "Zr", "Se", "Se", "Se", "Se", "Se", "Se", "Zr", "Zr", "Se", "Se", "Se", "Se", "Se", "Se", "Zr", "Zr", "Se", "Se", "Se", "Se", "Se", "Se", "Zr", "Zr", "Se", "Se", "Se", "Se", "Se", "Se", "Os", "Os", "Os", "Os", "Os", "Os", "Os", "Os", "Os", "Os", "Os", "Os", "Os", "Os", "Os", "Os", "Os", "Os", "Os", "Os", "Os", "Os", "Os", "Os", "Os", "Os", "Os", "Os", "Os", "Os", "Os", "Os", "Os", "Os", "Os", "Os", "Os", "Os", "Os", "Os", "Os", "Os", "Os", "Os", "Os", "Os", "Os", "Os", "Os", "Os", "Os", "Os", "Os", "Os", "Os", "Os", "Os", "Os", "Os", "Os", "Os", "Os", "Os", "Os", "Os", "Os", "Os", "Os", "Os", "Os", "Os", "Os", "Os", "Os", "Os", "Os", "Os", "Os", "Os", "Os"], "positions_A": [[-28.959, 3.473, 22.535], [-27.086, 6.151, 19.555], [-29.016, 4.964, 17.976], [-27.044, 4.593, 24.143], [-28.925, 7.744, 17.959], [-27.11, 7.67, 24.143], [-28.969, 6.22, 21.518], [-27.091, 8.864, 20.543], [-25.203, 3.34, 22.523], [-23.324, 5.853, 19.512], [-25.29, 4.573, 18.0], [-23.298, 4.495, 24.113], [-25.145, 7.344, 17.994], [-23.325, 7.571, 24.128], [-25.199, 6.047, 21.509], [-23.331, 8.674, 20.541], [-21.429, 3.287, 22.506], [-19.523, 5.876, 19.538], [-21.399, 4.385, 18.066], [-19.592, 4.524, 24.129], [-21.399, 7.149, 18.076], [-19.546, 7.595, 24.148], [-21.425, 5.977, 21.489], [-19.516, 8.702, 20.541], [-17.678, 3.386, 22.549], [-15.825, 6.322, 19.536], [-17.568, 4.671, 17.869], [-15.814, 4.633, 24.146], [-17.785, 7.46, 17.865], [-15.76, 7.705, 24.133], [-17.677, 6.107, 21.525], [-15.838, 8.96, 20.543], [-13.925, 3.5, 22.509], [-12.028, 6.419, 19.519], [-13.921, 5.086, 18.082], [-12.041, 4.675, 24.14], [-13.972, 7.848, 18.081], [-12.054, 7.753, 24.12], [-13.928, 6.259, 21.493], [-12.018, 9.033, 20.548], [-16.462, 4.118, 15.551], [-16.471, 1.396, 15.562], [-14.1, 2.68, 15.578], [-11.746, 4.088, 15.529], [-14.095, -0.034, 15.572], [-11.732, 1.379, 15.55], [-9.41, 2.693, 15.556], [-7.046, 4.128, 15.561], [-9.425, -0.046, 15.56], [-7.034, 1.393, 15.558], [-4.703, 2.711, 15.532], [-2.362, 4.123, 15.575], [-4.699, -0.015, 15.544], [-2.373, 1.398, 15.572], [0.006, 2.698, 15.543], [0.016, -0.026, 15.562], [-14.888, 4.086, 13.491], [-14.888, 1.362, 13.491], [-12.537, 2.724, 13.491], [-10.186, 4.086, 13.491], [-12.537, 5.448, 13.491], [-10.186, 1.362, 13.491], [-7.836, 2.724, 13.491], [-5.485, 4.086, 13.491], [-7.836, 5.448, 13.491], [-5.485, 1.362, 13.491], [-3.134, 2.724, 13.491], [-0.784, 4.086, 13.491], [-3.134, 5.448, 13.491], [-0.784, 1.362, 13.491], [-17.238, 2.724, 13.491], [-17.238, 5.448, 13.491], [-16.455, 4.086, 11.306], [-16.455, 1.362, 11.306], [-14.104, 2.724, 11.306], [-11.753, 4.086, 11.306], [-14.104, 0.0, 11.306], [-11.753, 1.362, 11.306], [-9.403, 2.724, 11.306], [-7.052, 4.086, 11.306], [-9.403, 0.0, 11.306], [-7.052, 1.362, 11.306], [-4.701, 2.724, 11.306], [-2.351, 4.086, 11.306], [-4.701, 0.0, 11.306], [-2.351, 1.362, 11.306], [0.0, 2.724, 11.306], [0.0, 0.0, 11.306], [-14.888, 4.086, 9.128], [-14.888, 1.362, 9.128], [-12.537, 2.724, 9.128], [-10.186, 4.086, 9.128], [-12.537, 5.448, 9.128], [-10.186, 1.362, 9.128], [-7.836, 2.724, 9.128], [-5.485, 4.086, 9.128], [-7.836, 5.448, 9.128], [-5.485, 1.362, 9.128], [-3.134, 2.724, 9.128], [-0.784, 4.086, 9.128], [-3.134, 5.448, 9.128], [-0.784, 1.362, 9.128], [-17.238, 2.724, 9.128], [-17.238, 5.448, 9.128], [-16.455, 4.086, 7.055], [-16.455, 1.362, 7.055], [-14.104, 2.724, 7.055], [-11.753, 4.086, 7.055], [-14.104, 0.0, 7.055], [-11.753, 1.362, 7.055], [-9.403, 2.724, 7.055], [-7.052, 4.086, 7.055], [-9.403, 0.0, 7.055], [-7.052, 1.362, 7.055], [-4.701, 2.724, 7.055], [-2.351, 4.086, 7.055], [-4.701, 0.0, 7.055], [-2.351, 1.362, 7.055], [0.0, 2.724, 7.055], [0.0, 0.0, 7.055]]}}, {"contact_thickness": "6 planes", "contact_strains": [-0.0026, -0.0061], "area_A2": 102.46, "weight": 0.5, "values": {"electron_barrier_eV": 0.12, "hole_barrier_eV": 1.104, "work_function_of_slab_underside_eV": 5.52, "vacuum_level_change_on_adding_sheet_eV": -0.61, "rigid_work_of_separation_J_per_m2": 2.06, "spacing_between_outer_planes_A": 2.448}, "largest_force_eV_per_A": 0.036, "structure_from_learned_potential": {"cell_A": [[0.0, 5.448, 0.0], [-18.805, 0.0, 0.0], [0.0, 0.0, 33.453]], "symbols": ["Zr", "Zr", "Se", "Se", "Se", "Se", "Se", "Se", "Zr", "Zr", "Se", "Se", "Se", "Se", "Se", "Se", "Zr", "Zr", "Se", "Se", "Se", "Se", "Se", "Se", "Zr", "Zr", "Se", "Se", "Se", "Se", "Se", "Se", "Zr", "Zr", "Se", "Se", "Se", "Se", "Se", "Se", "Os", "Os", "Os", "Os", "Os", "Os", "Os", "Os", "Os", "Os", "Os", "Os", "Os", "Os", "Os", "Os", "Os", "Os", "Os", "Os", "Os", "Os", "Os", "Os", "Os", "Os", "Os", "Os", "Os", "Os", "Os", "Os", "Os", "Os", "Os", "Os", "Os", "Os", "Os", "Os", "Os", "Os", "Os", "Os", "Os", "Os", "Os", "Os", "Os", "Os", "Os", "Os", "Os", "Os", "Os", "Os", "Os", "Os", "Os", "Os", "Os", "Os", "Os", "Os", "Os", "Os", "Os", "Os", "Os", "Os", "Os", "Os", "Os", "Os", "Os", "Os", "Os", "Os", "Os", "Os", "Os", "Os", "Os", "Os", "Os", "Os", "Os", "Os", "Os", "Os", "Os", "Os", "Os", "Os", "Os", "Os"], "positions_A": [[-17.655, 0.652, 24.756], [-15.789, 3.607, 21.748], [-17.538, 1.964, 20.051], [-15.792, 1.885, 26.381], [-17.738, 4.737, 20.028], [-15.763, 4.967, 26.359], [-17.656, 3.377, 23.701], [-15.803, 6.236, 22.763], [-13.899, 0.755, 24.751], [-11.975, 3.712, 21.736], [-13.883, 2.404, 20.244], [-12.048, 1.937, 26.417], [-13.92, 5.161, 20.257], [-12.053, 5.022, 26.406], [-13.894, 3.53, 23.694], [-11.976, 6.31, 22.799], [-10.137, 0.734, 24.838], [-8.254, 3.41, 21.893], [-10.083, 2.321, 20.205], [-8.227, 1.857, 26.452], [-9.998, 5.082, 20.226], [-8.267, 4.941, 26.453], [-10.171, 3.496, 23.789], [-8.253, 6.128, 22.877], [-6.361, 0.609, 24.83], [-4.53, 3.09, 21.726], [-6.518, 1.751, 20.234], [-4.44, 1.758, 26.396], [-6.425, 4.51, 20.219], [-4.454, 4.843, 26.401], [-6.329, 3.302, 23.782], [-4.525, 5.931, 22.786], [-2.601, 0.565, 24.734], [-0.703, 3.146, 21.732], [-2.587, 1.617, 20.242], [-0.743, 1.782, 26.36], [-2.608, 4.378, 20.235], [-0.719, 4.864, 26.362], [-2.602, 3.243, 23.677], [-0.693, 5.972, 22.75], [-16.48, 4.123, 17.746], [-16.467, 1.396, 17.736], [-14.09, 2.686, 17.764], [-11.748, 4.082, 17.704], [-14.093, -0.049, 17.774], [-11.755, 1.35, 17.696], [-9.434, 2.68, 17.76], [-7.026, 4.129, 17.763], [-9.426, -0.05, 17.767], [-7.031, 1.412, 17.769], [-4.7, 2.725, 17.702], [-2.37, 4.123, 17.759], [-4.697, 0.008, 17.695], [-2.368, 1.408, 17.769], [0.019, 2.692, 17.753], [0.007, -0.025, 17.734], [-14.888, 4.086, 15.646], [-14.888, 1.362, 15.646], [-12.537, 2.724, 15.646], [-10.186, 4.086, 15.646], [-12.537, 5.448, 15.646], [-10.186, 1.362, 15.646], [-7.836, 2.724, 15.646], [-5.485, 4.086, 15.646], [-7.836, 5.448, 15.646], [-5.485, 1.362, 15.646], [-3.134, 2.724, 15.646], [-0.784, 4.086, 15.646], [-3.134, 5.448, 15.646], [-0.784, 1.362, 15.646], [-17.238, 2.724, 15.646], [-17.238, 5.448, 15.646], [-16.455, 4.086, 13.451], [-16.455, 1.362, 13.451], [-14.104, 2.724, 13.451], [-11.753, 4.086, 13.451], [-14.104, 0.0, 13.451], [-11.753, 1.362, 13.451], [-9.403, 2.724, 13.451], [-7.052, 4.086, 13.451], [-9.403, 0.0, 13.451], [-7.052, 1.362, 13.451], [-4.701, 2.724, 13.451], [-2.351, 4.086, 13.451], [-4.701, 0.0, 13.451], [-2.351, 1.362, 13.451], [0.0, 2.724, 13.451], [0.0, 0.0, 13.451], [-14.888, 4.086, 11.286], [-14.888, 1.362, 11.286], [-12.537, 2.724, 11.286], [-10.186, 4.086, 11.286], [-12.537, 5.448, 11.286], [-10.186, 1.362, 11.286], [-7.836, 2.724, 11.286], [-5.485, 4.086, 11.286], [-7.836, 5.448, 11.286], [-5.485, 1.362, 11.286], [-3.134, 2.724, 11.286], [-0.784, 4.086, 11.286], [-3.134, 5.448, 11.286], [-0.784, 1.362, 11.286], [-17.238, 2.724, 11.286], [-17.238, 5.448, 11.286], [-16.455, 4.086, 9.093], [-16.455, 1.362, 9.093], [-14.104, 2.724, 9.093], [-11.753, 4.086, 9.093], [-14.104, 0.0, 9.093], [-11.753, 1.362, 9.093], [-9.403, 2.724, 9.093], [-7.052, 4.086, 9.093], [-9.403, 0.0, 9.093], [-7.052, 1.362, 9.093], [-4.701, 2.724, 9.093], [-2.351, 4.086, 9.093], [-4.701, 0.0, 9.093], [-2.351, 1.362, 9.093], [0.0, 2.724, 9.093], [0.0, 0.0, 9.093], [-14.888, 4.086, 7.0], [-14.888, 1.362, 7.0], [-12.537, 2.724, 7.0], [-10.186, 4.086, 7.0], [-12.537, 5.448, 7.0], [-10.186, 1.362, 7.0], [-7.836, 2.724, 7.0], [-5.485, 4.086, 7.0], [-7.836, 5.448, 7.0], [-5.485, 1.362, 7.0], [-3.134, 2.724, 7.0], [-0.784, 4.086, 7.0], [-3.134, 5.448, 7.0], [-0.784, 1.362, 7.0], [-17.238, 2.724, 7.0], [-17.238, 5.448, 7.0]]}, "structure_after_dft": {"cell_A": [[0.0, 5.448, 0.0], [-18.805, 0.0, 0.0], [0.0, 0.0, 33.453]], "symbols": ["Zr", "Zr", "Se", "Se", "Se", "Se", "Se", "Se", "Zr", "Zr", "Se", "Se", "Se", "Se", "Se", "Se", "Zr", "Zr", "Se", "Se", "Se", "Se", "Se", "Se", "Zr", "Zr", "Se", "Se", "Se", "Se", "Se", "Se", "Zr", "Zr", "Se", "Se", "Se", "Se", "Se", "Se", "Os", "Os", "Os", "Os", "Os", "Os", "Os", "Os", "Os", "Os", "Os", "Os", "Os", "Os", "Os", "Os", "Os", "Os", "Os", "Os", "Os", "Os", "Os", "Os", "Os", "Os", "Os", "Os", "Os", "Os", "Os", "Os", "Os", "Os", "Os", "Os", "Os", "Os", "Os", "Os", "Os", "Os", "Os", "Os", "Os", "Os", "Os", "Os", "Os", "Os", "Os", "Os", "Os", "Os", "Os", "Os", "Os", "Os", "Os", "Os", "Os", "Os", "Os", "Os", "Os", "Os", "Os", "Os", "Os", "Os", "Os", "Os", "Os", "Os", "Os", "Os", "Os", "Os", "Os", "Os", "Os", "Os", "Os", "Os", "Os", "Os", "Os", "Os", "Os", "Os", "Os", "Os", "Os", "Os", "Os", "Os"], "positions_A": [[-17.668, 0.664, 24.7], [-15.812, 3.599, 21.691], [-17.559, 1.952, 20.024], [-15.806, 1.912, 26.297], [-17.784, 4.742, 20.031], [-15.751, 4.983, 26.284], [-17.668, 3.385, 23.674], [-15.826, 6.239, 22.696], [-13.914, 0.781, 24.663], [-12.01, 3.699, 21.669], [-13.909, 2.364, 20.234], [-12.037, 1.96, 26.297], [-13.958, 5.128, 20.232], [-12.05, 5.032, 26.282], [-13.914, 3.54, 23.642], [-12.003, 6.313, 22.704], [-10.147, 0.753, 24.704], [-8.265, 3.432, 21.747], [-10.169, 2.255, 20.144], [-8.229, 1.868, 26.316], [-10.075, 5.033, 20.134], [-8.296, 4.948, 26.312], [-10.163, 3.501, 23.685], [-8.272, 6.143, 22.724], [-6.384, 0.616, 24.696], [-4.522, 3.125, 21.66], [-6.496, 1.841, 20.166], [-4.477, 1.772, 26.281], [-6.352, 4.613, 20.156], [-4.503, 4.844, 26.292], [-6.37, 3.321, 23.681], [-4.52, 5.949, 22.7], [-2.618, 0.564, 24.665], [-0.723, 3.153, 21.702], [-2.586, 1.656, 20.219], [-0.775, 1.801, 26.283], [-2.592, 4.422, 20.226], [-0.729, 4.872, 26.3], [-2.618, 3.252, 23.643], [-0.707, 5.979, 22.697], [-16.475, 4.115, 17.711], [-16.468, 1.393, 17.7], [-14.098, 2.69, 17.726], [-11.741, 4.101, 17.699], [-14.102, -0.044, 17.73], [-11.75, 1.364, 17.682], [-9.43, 2.686, 17.71], [-7.038, 4.119, 17.713], [-9.416, -0.038, 17.709], [-7.047, 1.405, 17.714], [-4.705, 2.709, 17.697], [-2.372, 4.119, 17.723], [-4.708, -0.009, 17.683], [-2.364, 1.402, 17.727], [0.013, 2.698, 17.713], [0.006, -0.028, 17.697], [-14.888, 4.086, 15.646], [-14.888, 1.362, 15.646], [-12.537, 2.724, 15.646], [-10.186, 4.086, 15.646], [-12.537, 5.448, 15.646], [-10.186, 1.362, 15.646], [-7.836, 2.724, 15.646], [-5.485, 4.086, 15.646], [-7.836, 5.448, 15.646], [-5.485, 1.362, 15.646], [-3.134, 2.724, 15.646], [-0.784, 4.086, 15.646], [-3.134, 5.448, 15.646], [-0.784, 1.362, 15.646], [-17.238, 2.724, 15.646], [-17.238, 5.448, 15.646], [-16.455, 4.086, 13.489], [-16.455, 1.362, 13.489], [-14.104, 2.724, 13.489], [-11.753, 4.086, 13.489], [-14.104, 0.0, 13.489], [-11.753, 1.362, 13.489], [-9.403, 2.724, 13.489], [-7.052, 4.086, 13.489], [-9.403, 0.0, 13.489], [-7.052, 1.362, 13.489], [-4.701, 2.724, 13.489], [-2.351, 4.086, 13.489], [-4.701, 0.0, 13.489], [-2.351, 1.362, 13.489], [0.0, 2.724, 13.489], [0.0, 0.0, 13.489], [-14.888, 4.086, 11.294], [-14.888, 1.362, 11.294], [-12.537, 2.724, 11.294], [-10.186, 4.086, 11.294], [-12.537, 5.448, 11.294], [-10.186, 1.362, 11.294], [-7.836, 2.724, 11.294], [-5.485, 4.086, 11.294], [-7.836, 5.448, 11.294], [-5.485, 1.362, 11.294], [-3.134, 2.724, 11.294], [-0.784, 4.086, 11.294], [-3.134, 5.448, 11.294], [-0.784, 1.362, 11.294], [-17.238, 2.724, 11.294], [-17.238, 5.448, 11.294], [-16.455, 4.086, 9.144], [-16.455, 1.362, 9.144], [-14.104, 2.724, 9.144], [-11.753, 4.086, 9.144], [-14.104, 0.0, 9.144], [-11.753, 1.362, 9.144], [-9.403, 2.724, 9.144], [-7.052, 4.086, 9.144], [-9.403, 0.0, 9.144], [-7.052, 1.362, 9.144], [-4.701, 2.724, 9.144], [-2.351, 4.086, 9.144], [-4.701, 0.0, 9.144], [-2.351, 1.362, 9.144], [0.0, 2.724, 9.144], [0.0, 0.0, 9.144], [-14.888, 4.086, 7.069], [-14.888, 1.362, 7.069], [-12.537, 2.724, 7.069], [-10.186, 4.086, 7.069], [-12.537, 5.448, 7.069], [-10.186, 1.362, 7.069], [-7.836, 2.724, 7.069], [-5.485, 4.086, 7.069], [-7.836, 5.448, 7.069], [-5.485, 1.362, 7.069], [-3.134, 2.724, 7.069], [-0.784, 4.086, 7.069], [-3.134, 5.448, 7.069], [-0.784, 1.362, 7.069], [-17.238, 2.724, 7.069], [-17.238, 5.448, 7.069]]}}], "notes_on_the_results": {"notes": ["in the slab's own method the sheet's conduction edge lies at −0.14 eV from the Fermi level, so with 0.1 eV of smearing electrons enter that band and hold the Fermi level there; the electron barrier uses HSE06's edge with its spin–orbit shift, which lies at +0.26 eV from that one", "a bond in the sheet has changed by over 10%, so the barriers only say where the free sheet's edges would lie"]}, "run_times": ["starting structure from the learned potential PET-MAD, 2 runs (120 to 136 atoms): 165 to 172 s each on 16 vCPUs (AMD EPYC).", "r²SCAN+rVV10 relaxation in our DFT code, 2 runs (120 to 136 atoms): 647 to 1,410 s each on 60 vCPUs (AMD EPYC, Intel Xeon).", "r²SCAN+rVV10 single point in our DFT code, 2 runs (120 to 136 atoms): 251 to 455 s each on 60 vCPUs (AMD EPYC).", "r²SCAN+rVV10 single points on the whole and its two parts in our DFT code, 2 runs (120 to 136 atoms): 255 to 531 s each on 60 vCPUs (AMD EPYC, Intel Xeon)."]}